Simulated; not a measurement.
{"step": "cyclo[C(CH(CH2)2)CCHC(CH3)(O)CCH]* + O* → cyclo[C(CH(CH)(CH2))CCHC(CH3)(O)CCH]* + OH*", "face": "Ru(10-15)", "about": "Part of a network of reactions for the thermal atomic layer deposition of Ru on itself. The slab was cut from the crystal at rev-vdW-DF2's lattice (a = 2.711, c = 4.276 Å), and is 7.2 Å thick, with its lowest 50% of atoms held. It has narrow (0001) terraces, between steps of both close-packed sorts. In rev-vdW-DF2's tests of this slab with Cl, CO and an adatom, a finer k-mesh than the energies' moved an energy of adsorption by up to 0.01 eV (0.6%), a wider cell (where the site was the same) by 0.01 eV (0.6%), and more held layers by 0.13 eV (7.0%), where the percentages are of those energies' mean size.", "method": "Plane-wave PAW DFT in our DFT code. rev-vdW-DF2 made the structures and vibrations, from starts that learned potentials proposed, and r²SCAN+rVV10, optB88-vdW and RPBE are single points on those structures. optB88-vdW is close kin to rev-vdW-DF2, so their agreement shows little, and RPBE has no dispersion, so it binds large fragments too weakly. A star marks what is adsorbed. Each fragment is alone in its cell on a clean face, where a film that grows is crowded and rough. Energies are electronic, with no zero-point energy unless they say so. The slab is Ru100, with its lowest 50 atoms held, in a cell of 1.69 nm² by 25 Å, with a dipole correction. Its k-mesh is 2×2 shifted for structures and 2×2 shifted for energies, which are extrapolated from a Gaussian smearing of 0.2 eV. Each energy had a search for lower electronic states. rev-vdW-DF2's also tested for a magnet, and the other methods have spin only where it found one. Wavenumbers are with the slab held still, so by the reduced mass the stretch of a bond to one of its atoms is too low, by up to about half where that atom is much the lighter. Reactants and products are each at their lowest found, and apart, from runs that aren't among those timed here. Atoms count as bonded within 1.22 times the sum of their covalent radii plus 0.1 Å, and hollows of different stacking aren't told apart.", "search": "The learned potential PET-MAD began 18 scans and 40 guesses with the bonds half made, and refined the lowest, which it also tried at 24 other places. Another learned potential climbed from 32 copies of the lowest tops. DFT tried 2 of the lowest paths, and a lower one may exist. Moves between sites and conformers are taken to be faster than the step. One calculator jumped between all these structures, which is the likely cause of any warning on its trajectory's energy.", "known_errors": ["Against 15 barriers of small molecules on Ru, Rh, Ir and NiAl, derived from measurements (three are those of functionals that match molecular beams, one of them RPBE), the mean absolute error was 0.41 eV (46% of the mean size) in rev-vdW-DF2, 0.50 (55%) in r²SCAN+rVV10, 0.35 (39%) in optB88-vdW and 0.16 (18%) in RPBE. On average rev-vdW-DF2 put the 7 from the gas 0.56 eV (77%) too low, the 5 splittings on the surface 0.29 eV (31%) too low and the 3 recombinations 0.28 eV (22%) too high. In rev-vdW-DF2, 29 differences between them of over 0.2 eV (0.87 on average) were 58% off, and 86% had the right sign. So rev-vdW-DF2 missed our pass mark (0.2 eV and 25%, with differences under 50% off and 85% right in sign). RPBE met it. Trends between faces are barely tested. No measured case had a halogen, a precursor or a large ligand, or was on Mo or a silicide.", "A random 162 steps were searched again on PET-MAD alone, about three times as hard and from another seed. In rev-vdW-DF2 its top was over 0.1 eV lower (about 14% of a typical barrier) in 24, and that much higher in 11. Only 10 of the lower ones were converged saddles that lead to the products, and those were at most 0.5 eV lower.", "As a test of the program alone, VASP made r²SCAN+rVV10 single points on the same structures for 1099 steps of smaller fragments without spin. Its barriers differed from our DFT code's by a mean 0.004 eV (0.6% of their mean size), and by at most 0.03."], "outcome": "The top is a saddle that was converged on DFT's forces, with a negative curvature along its mode. DFT relaxations from its two sides gave the structures before and after it. Those could stop at 0.05 eV/Å, so either may be a shelf and no true minimum.", "top_above_the_reactants_eV": {"rev-vdW-DF2": 1.59, "r²SCAN+rVV10": 1.72, "optB88-vdW": 1.53, "RPBE": 1.68, "range": "0.19 eV, 12% of their mean size (0.19 eV without RPBE)"}, "reaction_energy_eV": {"rev-vdW-DF2": 0.01, "r²SCAN+rVV10": 0.0, "optB88-vdW": 0.01, "RPBE": -0.05, "range": "0.06 eV, of values near zero (0.01 eV without RPBE)", "signs": "too near zero to tell"}, "rates": {"about": "By transition-state theory, at kT/h over the highest in free energy of the top and the two sides, with no tunnelling, diffusion or count of equivalent paths. Where two fragments meet, a constant is per site, and is to be multiplied by both coverages. The adsorbate's atoms vibrate harmonically on a rigid slab, with imaginary modes and those under 50 cm⁻¹ raised to that, which understates the entropy of what is loosely bound.", "°C": [200, 300, 400], "forward": {"rev-vdW-DF2_zero_point_change_to_the_top_eV": -0.12, "rev-vdW-DF2_prefactor_over_the_top_at_300_°C_per_s": "7.2e+12", "log10_rate_constant_per_s": {"rev-vdW-DF2": [-2.9, -0.1, 1.9], "r²SCAN+rVV10": [-4.2, -1.2, 0.9], "optB88-vdW": [-2.2, 0.5, 2.4], "RPBE": [-3.8, -0.8, 1.3], "range": [2.0, 1.7, 1.5], "range_without_RPBE": [2.0, 1.7, 1.5]}}, "backward": {"rev-vdW-DF2_zero_point_change_to_the_top_eV": -0.14, "rev-vdW-DF2_prefactor_over_the_top_at_300_°C_per_s": "4.3e+12", "log10_rate_constant_per_s": {"rev-vdW-DF2": [-2.8, -0.1, 1.8], "r²SCAN+rVV10": [-4.3, -1.3, 0.8], "optB88-vdW": [-2.1, 0.5, 2.3], "RPBE": [-4.3, -1.3, 0.8], "range": [2.2, 1.8, 1.5], "range_without_RPBE": [2.2, 1.8, 1.5]}}}, "in_rev-vdW-DF2": {"apart": {"cyclo[C(CH(CH2)2)CCHC(CH3)(O)CCH]*": "C to 2 Ru (×4); C to 1 Ru (×3); O to 2 Ru", "O*": "O to 2 Ru", "cyclo[C(CH(CH)(CH2))CCHC(CH3)(O)CCH]*": "C to 2 Ru (×4); C to 1 Ru (×3); O to 2 Ru", "OH*": "O to 2 Ru"}, "along_the_path": {"before": {"eV_against_the_top_on_the_structures_mesh": -1.33, "parting_C1–H3_Å": 1.1, "forming_H3–O22_Å": 2.8, "bonded": "C to 1 Ru (×5); C to 3 Ru; O to 2 Ru (×2); C to 2 Ru"}, "top": {"eV_against_the_top_on_the_structures_mesh": 0.0, "parting_C1–H3_Å": 1.5, "forming_H3–O22_Å": 1.22, "bonded": "C to 1 Ru (×4); C to 3 Ru; O to 2 Ru (×2); C to 2 Ru"}, "after": {"eV_against_the_top_on_the_structures_mesh": -0.72, "parting_C1–H3_Å": 2.71, "forming_H3–O22_Å": 0.98, "bonded": "C to 1 Ru (×5); C to 3 Ru; O to 2 Ru (×2); C to 2 Ru"}}, "at_the_top": {"bonds_to_the_slab_Å": {"C1–Ru(s)": [2.04], "C6–Ru(s)": [2.1], "C9–Ru(s)": [2.13], "C10–Ru(s)": [2.16, 2.38, 2.43], "C11–Ru(s)": [2.14], "O18–Ru(s)": [2.1, 2.13], "C19–Ru(s)": [2.07, 2.16], "O22–Ru(s)": [2.03, 2.05]}, "own_bonds_Å": {"C1–C4": 1.54, "C4–C6": 1.54, "C4–C9": 1.54, "C9–C10": 1.48, "C10–C11": 1.46, "C11–C13": 1.55, "C13–C14": 1.53, "C13–O18": 1.46, "C13–C19": 1.51, "C9–C20": 1.44, "C19–C20": 1.43, "H3–O22": 1.22}, "bader_charge_e": -2.33, "bader_charges_e": {"C1": -0.37, "C4": 0.08, "C6": -0.2, "C9": -0.12, "C10": -0.26, "C11": -0.16, "C13": 0.47, "C14": 0.02, "O18": -0.95, "C19": -0.3, "C20": -0.12, "O22": -0.95}, "work_function_eV": {"clean": 4.87, "with_it": 4.63}, "d_band_centre_of_the_bonded_atoms_when_clean_eV": -1.43, "largest_move_of_a_slab_atom_Å": 0.11, "wavenumbers_cm-1": "1726i 126 138 171 189 227 242 247 260 288 292 320 362 399 422 437 454 475 488 503 525 539 557 579 585 607 638 700 730 738 759 800 817 867 908 922 939 988 1007 1030 1034 1070 1082 1086 1115 1141 1170 1194 1227 1242 1249 1282 1337 1342 1361 1422 1428 2789 2885 2913 2933 2940 2950 2988 3005 3017", "structure_Å": "C1 0.00 0.00 1.22; H2 0.38 -0.80 1.88; H3 1.38 0.58 1.05; C4 -1.08 0.83 1.93; H5 -0.75 1.05 2.97; C6 -2.36 -0.03 1.97; H7 -2.15 -0.98 2.49; H8 -3.18 0.49 2.49; C9 -1.35 2.18 1.25; C10 -2.63 2.92 1.17; C11 -2.56 4.38 1.25; H12 -3.40 4.88 1.76; C13 -1.23 5.16 1.36; C14 -0.88 5.47 2.81; H15 0.07 6.04 2.86; H16 -1.68 6.07 3.27; H17 -0.75 4.54 3.38; O18 -1.39 6.44 0.68; C19 -0.14 4.36 0.67; C20 -0.19 2.95 0.87; H21 0.75 2.40 0.92; O22 2.51 1.05 1.02; Ru(s) -0.45 -0.56 -0.69; Ru(s) -3.02 -0.44 0.02; Ru(s) -1.77 1.78 -0.80; Ru(s) -3.09 4.17 -0.81; Ru(s) -4.25 2.01 0.06; Ru(s) -1.79 6.41 -1.41; Ru(s) 0.24 7.50 -0.14; Ru(s) -0.44 4.02 -1.44; Ru(s) 1.58 5.15 -0.16; Ru(s) 2.90 2.72 -0.10; Ru(s) 4.06 0.34 -0.08"}}, "notes": ["Whatever has over nine atoms other than H is in a wider cell than the rest. Each energy is taken against its own cell's clean slab."], "run_times": ["a search for a fragment's poses with the learned potential PET-MAD (121 atoms): 1,020 s on 16 vCPUs (AMD EPYC).", "a search for a step's saddles with the learned potential PET-MAD (122 atoms): 1,603 s on 16 vCPUs (Intel Xeon).", "rev-vdW-DF2 search for a saddle and its ends in our DFT code, with the learned potential PET-MAD choosing the steps (122 atoms): 1,466 s on 16 vCPUs (AMD EPYC).", "rev-vdW-DF2 relaxation of a slab in our DFT code (100 atoms): 60 s on 16 vCPUs (AMD EPYC).", "rev-vdW-DF2 single point on a slab in our DFT code, with a search for lower electronic states, 3 runs (100 to 122 atoms): 44 to 722 s each on 16 vCPUs (AMD EPYC).", "r²SCAN+rVV10 single point on a slab in our DFT code, with a search for lower electronic states, 2 runs (100 to 122 atoms): 226 to 420 s each on 16 vCPUs (AMD EPYC, Intel Xeon).", "optB88-vdW single point on a slab in our DFT code, with a search for lower electronic states, 2 runs (100 to 122 atoms): 54 to 70 s each on 16 vCPUs (AMD EPYC).", "RPBE single point on a slab in our DFT code, with a search for lower electronic states, 2 runs (100 to 122 atoms): 56 to 59 s each on 16 vCPUs (AMD EPYC, Intel Xeon).", "searches for saddles and their ends with a learned potential, and not DFT (122 atoms): 21 s on one shared H100.", "rev-vdW-DF2 force constants of an adsorbate by finite differences in our DFT code, 4 runs (122 atoms): 1,204 to 5,212 s each on 16 vCPUs (AMD EPYC, Intel Xeon)."]}